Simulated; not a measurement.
{"formula": "KSrBe2(BO3)2F", "space_group": "P6_3/m", "property": "band gap", "method": {"name": "HSE06, without phonons or spin–orbit coupling, but for the values that name the coupling", "program": "dft"}, "structure": {"cell": {"a": 4.773, "c": 15.068}, "sites": [["K", "2a", 0, 0, 0.25], ["Sr", "2b", 0, 0, 0], ["Be", "4f", "1/3", "2/3", 0.1385], ["B", "4f", "1/3", "2/3", 0.6121], ["O", "12i", 0.0214, 0.411, 0.6103], ["F", "2c", "1/3", "2/3", 0.25]], "relaxed_in": "r²SCAN", "starting_structure": "a measured one from the Crystallography Open Database"}, "values": {"band_gap_eV": 6.74, "gap_type": "indirect", "valence_top_at": "M", "conduction_bottom_at": "Γ", "least_direct_gap_eV": 6.9, "least_direct_gap_at": "Γ", "band_gap_with_spin_orbit_eV": 6.74}, "ground_state": {"method": "r²SCAN", "program": "dft", "energy_above_hull_meV_per_atom": 4, "band_gap_eV": 5.52, "magnetic_order": "none"}, "notes_on_the_results": {"notes": ["Spin–orbit coupling doesn't change the gap in r²SCAN on this structure, and so is taken not to change HSE06's."], "on_the_method": {"known_error": "In our tests on 19 crystals other than halides to which it gave over 6 eV, HSE06 missed the measured gap, mostly an edge of absorption, by 0.65 eV on average, and was usually too narrow."}}, "run_times": {"this_property": ["HSE06 single point with band energies (26 atoms, 32 k-points, bands at 3 k-points): 20 s on 16 vCPUs (AMD EPYC).", "r²SCAN+SOC single point with band energies (26 atoms, 50 k-points, with a search for the band edges over many further k-points): 16 s on 16 vCPUs (AMD EPYC).", "Together these used 9.6 vCPU-minutes.", "Of these, the runs added for a study of the band edges with spin–orbit coupling (methods run: r²SCAN+SOC) used 4.3 vCPU-minutes.", "A calculation may also rest on runs that weren't added for it."]}}